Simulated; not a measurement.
{"formula": "Na3Tm2InSe6", "space_group": "C2/m", "property": "point defect", "of": {"defect": "F on Se's site", "site": ["Se", "8j", 0.2409, 0.3353, 0.7289]}, "method": {"name": "r²SCAN+rVV10 supercell at one k-point, searched from several starting structures in PBEsol, corrected for its size, and set against HSE06's band edges", "program": "VASP 6.6.1, with our DFT code for the band edges and the permittivity, and pydefect 0.10.1 for the correction"}, "notes": ["Charges from +1 to −1 were calculated, in a supercell of 48 atoms whose images lie 10.8 Å apart. There, at one mean-value k-point, away from Γ, VASP relaxed twelve defect structures with PBEsol, and then, with r²SCAN+rVV10, the best at each charge that the defect held. A relaxation stops, often at its first step in the second functional, once it is predicted to gain under 4 meV more in the first or 8 meV in the second, and that gain is counted. One that runs out of steps may have up to 50 meV left. The size correction (after Kumagai and Oba) uses a static permittivity of 9.2 to 16.6 by axis. Of two sites it is on the one that is lowest at a charge of +1, by 0.05 eV in PBEsol. Its other charges were started only there, and on another site its levels may differ.", "Only the nearest neighbours are listed, so longer bonds may be left out.", "The remaining notes are on the crystal's structure and ground state.", "Tm is calculated as trivalent, with its 4f electrons held in the core, so their moment and levels are left out. Its PAW file is pslibrary's, regenerated with an added f projector that was set by agreement with VASP.", "Tm's empty 4f level may really lie below the conduction band, and narrow the gap.", "The gap in r²SCAN+rVV10 is typically 20 to 30% too narrow, by our tests."], "caution": "Some of these results are doubtful; see the notes after them.", "structure": {"cell": {"a": 6.973, "b": 12.076, "c": 7.272, "beta": 108.61}, "sites": [["Na", "2a", 0, 0, 0], ["Na", "4g", 0, 0.3342, 0], ["Tm", "4h", 0, 0.1667, 0.5], ["In", "2d", 0, 0.5, 0.5], ["Se", "4i", 0.247, 0, 0.7281], ["Se", "8j", 0.2409, 0.3353, 0.7289]], "relaxed_in": "r²SCAN+rVV10", "starting_structure": "a calculated one from the Alexandria database"}, "values": {"host_band_gap_eV": 2.21, "stable_charges": null, "transition_levels": [{"charges": "+1/0", "above_valence_band_eV": null, "below_conduction_band_eV": null}, {"charges": "0/-1", "above_valence_band_eV": null, "below_conduction_band_eV": null}], "formation_energy_with_fermi_level_at_valence_band_top_eV": {"+1": -0.53, "0": null, "-1": 3.22}, "formation_energy_with_fermi_level_in_mid_gap_eV": null, "growth_for_these_energies": {"favours_the_defect": "most", "chemical_potentials_from_elements_at_0_K_eV": {"F": -4.82, "Se": -1.29}, "in_equilibrium_with": ["the phases into which the crystal would decompose, in its place", "solid NaInSe₂ from the Materials Project", "solid NaTmSe₂ (structure by analogy)", "solid NaTmF₄ (structure by analogy)", "solid Na₂In₂Se₃ (structure by analogy)"]}, "unpaired_electrons": {"+1": 0, "0": 1, "-1": 0}}, "ground_state": {"method": "r²SCAN+rVV10", "program": "our DFT code", "energy_above_hull_meV_per_atom": 19, "magnetic_order_without_4f_moments": "none"}, "notes_on_the_results": {"notes": ["Aligned by the mean electrostatic potential, HSE06's valence-band top lies 0.27 eV below r²SCAN+rVV10's, and its conduction-band bottom 0.18 eV above r²SCAN+rVV10's, whose gap is 1.76 eV with the supercell's settings. The 4f electrons of Tm are held in the core, so any band edge, level or trapping that they would bring is left out. Unless it is said below, a deep level stays put while those edges move, so its depth changes by that edge's shift.", "The charges' crossing (+1/−1) lies 1.88 eV above the valence-band top.", "At a charge of +1, it has 2 Tm at 2.20 Å and 1 Na at 3.15 Å, where Se had 1 In at 2.79 Å, 2 Tm at 2.82 Å and 3 Na at 2.97 to 3.01 Å (of which 2 Na are now 3.79 Å away and 1 In is now 3.40 Å away), and lies 0.9 Å off the site. At a charge of −1, it has 2 Tm at 2.22 Å and 1 Na at 2.86 Å, where Se had 1 In at 2.79 Å, 2 Tm at 2.82 Å and 3 Na at 2.97 to 3.01 Å (of which 2 Na are now 3.83 to 3.90 Å away and 1 In is now 3.08 Å away), and lies 1.0 Å off the site. At a charge of 0 the defect has the localised electron. 38% of its orbital is on one In, with 35% in all on four Se nearby. The In's 5 bonds to Se, of 2.62 to 2.75 Å, lengthen by between 0.12 and 0.17 Å. The In moves 0.23 Å relative to those neighbours.", "The competing phases have Tm only as trivalent, so a real phase with another valence could raise the defect's least cost. These energies put the crystal 19 meV per atom above its competing phases of other formulas, which is within the functional's error, so it is taken as level with them, which narrows the chemical potentials' range or fixes them.", "The following capture's numbers are only for information, and aren't settled, since the energy of one of its two charges isn't. At a charge of 0 the defect can capture a hole from the valence-band top, which frees 1.69 eV. The atoms then move, by 4.4 amu^½ Å in mass-weighted distance, and give 0.64 eV to phonons, so the emission peaks at 1.05 eV. Of that relaxation, 0.18 eV is the correction for the cell's size, mostly for the ions' polarisation beyond it. The motion and its forces are only those within the cell. By the forces that set off that motion, the phonons' mean energy is 18 meV, and so the Huang–Rhys factor is 36. That makes the band 0.25 eV wide at half its height in the cold, and 0.44 eV at 300 K. The two states' parabolas cross 0.43 eV up, which is the classical barrier to capture without light. Any error in HSE06's gap passes into these energies.", "At a charge of 0 the electron is loosely trapped. In our tests such ones came out up to 1.1 eV deeper than in HSE06, so that charge's energy and levels aren't settled. That charge may be the lowest in mid-gap, so the energy there isn't settled.", "These numbers aren't settled, and are only for information. The charges that came out stable are +1, 0 and −1. With the Fermi level at the valence-band top, the formation energy came out at 1.15 eV at a charge of 0. A localised carrier's energy is from an orbital of the distorted cell without it, and moves with its band edge from r²SCAN to HSE06. Counted from the valence-band top, the runs put the level (+1/0) at 1.69 eV and the level (0/−1) at 2.07 eV. In mid-gap the formation energy came out at 0.57 eV.", "F₂ is taken as no richer than at 1000 K and 1 bar, and all else is at 0 K. With the Fermi level less than 0.53 eV above the valence-band top its energy is below zero, so it would form until it had pushed the Fermi level back."], "on_the_method": {"known_error": "Twenty donors' levels were 0.15 eV from measured ones on average, but the seven deeper than 0.1 eV were 0.4 off and the worst 1.4; formation energies were 0.5 eV off for Schottky and Frenkel pairs, nearly all in halides, and a like calculation of neutral oxygen vacancies was 0.8 eV off."}}, "run_times": {"this_property": ["Our DFT code, r²SCAN single point, 2 runs (12 atoms): 21 s (32 k-points) and 47 s (135 k-points) on 4 vCPUs (Intel Xeon).", "Our DFT code, r²SCAN single point with band energies (12 atoms, 32 k-points, bands at 84 k-points): 12 s on 16 vCPUs (AMD EPYC).", "Our DFT code, r²SCAN single point with band energies, 3 runs (12 atoms): from 13 s (32 k-points, bands at 11 k-points) to 25 s (84 k-points, bands at 4 k-points) on 4 vCPUs (Intel Xeon), summing to 57 s.", "Our DFT code, HSE06 single point with band energies (12 atoms, 36 k-points, bands at 2 k-points): 97 s on 16 vCPUs (AMD EPYC).", "Our DFT code, r²SCAN DFPT Γ-point phonons, permittivity and Born charges with their ground state (12 atoms, 60 k-points, 320-point k-mesh for the field's response in a reduced basis): 15 min on 16 vCPUs (Intel Xeon).", "pydefect, finite-size charge corrections, 14 runs: 1 to 2 s each on 4 vCPUs (AMD EPYC), summing to 25 s.", "Its runs, timed or not, include those on the perfect crystal, and any on an element, but not those behind its hull of competing phases."]}}